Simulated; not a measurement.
{"formula": "Hf4Co5Zn", "space_group": "P4/mmm", "property": "magnetic ground state among collinear orders", "method": {"name": "r²SCAN", "program": "dft", "known_error": "On metals of V to Ni other than oxides and halides in our tests, it told rightly whether a magnet has a net moment or is an antiferromagnet in 82 of 96, made strong magnets' net moments 14% too large on average, and gave moments to 13 of 22 that have no magnetic order. Its competing phases and elements may have used any of our builds. Put on one zero, their energies agreed within 0.13 meV per atom in nine of ten, but about one magnetic run in fifty ended in another state."}, "notes": ["The moments are spins alone, and a site's is that within a sphere whose radius is about 0.4 of its atom's shortest bond.", "A label such as Hf1 counts that element's sites, in the structure's order.", "The values with spin–orbit coupling rest on a further run, with no atom moved and the spins started along c. All the others leave it out.", "The polarisation is averaged over about 0.1 eV.", "Moments that are too large can reverse the polarisation's sign, as they do in iron.", "r²SCAN puts the magnetic metals Cr, Fe and Co too low in energy beside many of their compounds, so one that has been made can seem unstable, most of all where that element is among its competing phases.", "In our tests r²SCAN made most magnetic metals' net moments too large, a few by over half. A weak moment can be several times too large, and even a large one may not be real."], "caution": "Some of these results are doubtful; see the notes after them.", "structure": {"cell": {"a": 3.147, "c": 15.213}, "sites": [["Hf", "2g", 0, 0, 0.1049], ["Hf", "2g", 0, 0, 0.3142], ["Co", "1c", 0.5, 0.5, 0], ["Co", "2h", 0.5, 0.5, 0.2094], ["Co", "2h", 0.5, 0.5, 0.4129], ["Zn", "1b", 0, 0, 0.5]], "relaxed_in": "r²SCAN", "starting_structure": "a calculated one from the Alexandria database"}, "values": {"magnetic_order": "ferrimagnetic", "kind_of_order_is_decided_in_this_method": false, "net_moment_μB_per_formula_unit": 2.85, "magnetisation_T": 0.22, "site_moments_μB": {"Hf1": -0.19, "Hf2": [0.04, -0.19], "Co1": 1.43, "Co2": [1.42, 1.38], "Co3": [1.27, -1.27]}, "spin_polarisation_at_fermi_level_percent": 51, "with_spin_orbit": {"sizes_of_spin_moments_μB": {"Hf": {"from": 0.04, "to": 0.19}, "Co": {"from": 1.23, "to": 1.45}}, "net_spin_moment_μB_per_formula_unit": 3.0}, "without_it_on_the_same_k_points": {"sizes_of_spin_moments_μB": {"Hf": {"from": 0.04, "to": 0.19}, "Co": {"from": 1.24, "to": 1.45}}, "net_spin_moment_μB_per_formula_unit": 2.93}, "list_of_orders": [{"order": "the ground state's order (spins opposed in all of the Co3–Co3 pairs at 2.59 Å, half of the Co2–Co3 pairs at 3.13 Å and none of the Co1–Co2 pairs at 3.16 Å)", "energy_meV_per_magnetic_atom": -21}, {"order": "spins opposed in all of the Co3–Co3 pairs at 2.59 Å, none of the Co2–Co3 pairs at 3.13 Å and none of the Co1–Co2 pairs at 3.16 Å", "energy_meV_per_magnetic_atom": -20}, {"order": "spins opposed in all of the Co3–Co3 pairs at 2.59 Å, all of the Co2–Co3 pairs at 3.13 Å and none of the Co1–Co2 pairs at 3.16 Å", "energy_meV_per_magnetic_atom": -19.3}, {"order": "parallel spins", "energy_meV_per_magnetic_atom": 0}]}, "ground_state": {"method": "r²SCAN", "program": "dft", "energy_above_hull_meV_per_atom": 17}, "notes_on_the_results": {"notes": ["By their coarse meshes of k-points, the list's energies can be several meV off.", "The magnetic order is undecided, since the lowest states are too close to rank with confidence. One of them has opposed spins and no net moment, and the values are for another. Spins are opposed in all of the Co3–Co3 pairs at 2.65 Å and in half of the Co2–Co3 pairs at 3.10 Å.", "This is the lowest state found from 31 collinear starts. The list's distances and energies, per Co, are from rougher runs with fewer k-points, on the structure relaxed from parallel spins. With the two compared states relaxed and with the full k-points, this state lies 22 meV per Co below parallel spins. The list leaves out further states, from +1.9 up."]}}